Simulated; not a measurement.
{"formula": "LaIn2Bi3", "space_group": "Cmmm", "property": "electric field gradients and quadrupole couplings", "method": {"name": "r²SCAN+rVV10", "program": "dft", "known_error": "In our tests on 74 crystals, 83 quadrupole couplings of various elements lay typically 10% from the measured ones, and within 25% four times in five, though small ones can be far off."}, "notes": ["The gradients are for atoms at rest. Vzz is the tensor's principal value of largest size. A coupling is the size of eQVzz/h, for the isotope's tabulated quadrupole moment Q (Stone, IAEA, INDC(NDS)-0833, 2021, and for Bi arXiv:2503.19488). A site's number counts its element's sites in the structure's order. The gradients are calculated with harder PAW data than usual, which can change the gradients at elements other than Bi by about a tenth.", "Spin–orbit coupling is left out, which can move the gradients at and beside In and Bi. In our tests it moved some heavy elements' by next to nothing, and Bi's in Bi₂Se₃ by over half."], "caution": "Some of these results are doubtful; see the notes after them.", "structure": {"cell": {"a": 4.874, "b": 15.152, "c": 9.851}, "sites": [["La", "4i", 0, 0.3522, 0], ["In", "2a", 0, 0, 0], ["In", "2d", 0, 0, 0.5], ["In", "4j", 0, 0.3303, 0.5], ["Bi", "4l", 0, 0.5, 0.2597], ["Bi", "8n", 0, 0.1677, 0.2448]], "relaxed_in": "r²SCAN+rVV10", "starting_structure": "a calculated one from the Alexandria database"}, "values": {"sites": {"La": {"Vzz_1e21_V_per_m2": -3.36, "asymmetry": 0.38, "isotope": "139La", "quadrupole_coupling_size_MHz": 16.7, "highest_NQR_line_MHz": 3.53}, "In1": {"Vzz_1e21_V_per_m2": 12.8, "asymmetry": 0.62, "isotope": "115In", "quadrupole_coupling_size_MHz": 239, "highest_NQR_line_MHz": 38.5}, "In2": {"Vzz_1e21_V_per_m2": 7.4, "asymmetry": 0.11, "isotope": "115In", "quadrupole_coupling_size_MHz": 138, "highest_NQR_line_MHz": 23.0}, "In3": {"Vzz_1e21_V_per_m2": 0.29, "asymmetry": 0.06, "isotope": "115In", "quadrupole_coupling_size_MHz": 5.48, "highest_NQR_line_MHz": 0.914}, "Bi1": {"Vzz_1e21_V_per_m2": -40.3, "asymmetry": 0.98, "isotope": "209Bi", "quadrupole_coupling_size_MHz": 411, "highest_NQR_line_MHz": 62.8}, "Bi2": {"Vzz_1e21_V_per_m2": -49.3, "asymmetry": 0.81, "Vzz_axis": "along c", "isotope": "209Bi", "quadrupole_coupling_size_MHz": 503, "highest_NQR_line_MHz": 79.2}}}, "ground_state": {"method": "r²SCAN+rVV10", "program": "dft", "energy_above_hull_meV_per_atom": 130, "magnetic_order": "none"}, "notes_on_the_results": {"notes": ["By Löwdin's projections, Bi1's p orbital along the axis of Vzz holds 1.13 electrons, and the two across it 1.00 each on average; Bi2's p orbital along the axis of Vzz holds 1.19 electrons, and the two across it 1.01 each on average. These counts move charge from anions to cations, so they compare only between sites with like neighbours, and to about 0.03 electron. In our tests an imbalance of under 0.2 electron followed the gradient poorly.", "At La, In1, In2 and In3, a coarser mesh of k-points may change the gradient by up to a quarter, or by 0.04 × 10²¹ V/m² where it is small.", "Where the asymmetry is near 1, Vzz's sign and axis say little."]}, "run_times": {"this_property": ["r²SCAN+rVV10 single point with electric field gradients, 2 runs (12 atoms, 800 eV cutoff): 31 s (240 k-points) and 46 s (540 k-points) on 16 vCPUs (AMD EPYC).", "r²SCAN+rVV10 single point (12 atoms, 240 k-points): 16 s on 16 vCPUs (AMD EPYC).", "Together these used 25 vCPU-minutes."]}}